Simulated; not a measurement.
{"formula": "Ca2MgFeSi4O12", "space_group": "C2", "property": "band gap and magnetic moments under pressure", "method": {"name": "r²SCAN+U (U = 2.5 eV on Fe), from cells of slightly less and more volume with the shape and atoms relaxed, at 0 K", "program": "dft", "known_error": "In our tests of r²SCAN on nine mostly stiff crystals without moments, the gap's dE/d ln V was on average 1.0 eV from the measured one and its dE/dP 7 meV per GPa, though a soft crystal's error per GPa can be many times that, and those tests say nothing of a magnet's slopes."}, "notes": ["The remaining notes are on the crystal's structure and ground state.", "In our tests on oxides, the gap in r²SCAN with a U missed measured ones by 0.5 eV on average, and was about as often too wide as too narrow.", "r²SCAN+U can choose the wrong magnetic order, or give one to a crystal that really has none."], "caution": "Some of these results are doubtful; see the notes after them.", "values": {"gap_slope_with_pressure_meV_per_GPa": 14.5, "gap_slope_with_log_volume_eV": -1.62, "least_direct_gap_slope_with_log_volume_eV": -1.63, "log_moment_slope_with_log_volume": 0.0, "hydrostatic_bulk_modulus_GPa": 111}, "structure": {"cell": {"a": 9.8, "b": 8.974, "c": 5.265, "beta": 105.48}, "sites": [["Ca", "2a", 0, 0, 0], ["Ca", "2b", 0, 0.6004, 0.5], ["Mg", "2a", 0, 0.39, 0], ["Fe", "2b", 0, 0.2064, 0.5], ["Si", "4c", 0.2119, 0.7047, 0.0156], ["Si", "4c", 0.2136, 0.8905, 0.5183], ["O", "4c", 0.1165, 0.3897, 0.3915], ["O", "4c", 0.1186, 0.211, 0.9053], ["O", "4c", 0.1363, 0.5493, 0.9274], ["O", "4c", 0.1382, 0.0457, 0.4274], ["O", "4c", 0.1482, 0.816, 0.7516], ["O", "4c", 0.1511, 0.7797, 0.2543]], "relaxed_in": "r²SCAN+U (U = 2.5 eV on Fe)", "starting_structure": "a calculated one from the Materials Project"}, "ground_state": {"method": "r²SCAN+U", "program": "dft", "energy_above_hull_meV_per_atom": 1, "band_gap_eV": 3.37, "magnetic_order": "antiferromagnetic"}, "notes_on_the_results": {"notes": ["With 2% less and more volume (steps of 0.02 in ln V), and the shape and atoms relaxed, in the same magnetic order, the pressure changes by +2.37 and −2.08 GPa, which is a bulk modulus of 111 GPa. Each 1% of volume changes a by 0.33%, b by 0.41% and c by 0.36%, and the angles too.", "The r²SCAN+U gap changes by +35 meV when squeezed and by −30 meV when stretched, so dE/d ln V is −1.62 eV and dE/dP is 14.5 meV per GPa.", "The gap stays direct, so the least direct gap has nearly the same slope.", "The integral of the spin density's size, which is 0.20 μB per atom, changes by −0.01% when squeezed and by +0.01% when stretched, so d ln m/d ln V is 0.00.", "Its elastic constants didn't settle whether the structure is mechanically stable, and these results are for it with its symmetry kept."]}, "run_times": {"this_property": ["r²SCAN+U relaxation in a fixed cell, 7 runs (40 atoms, 84 k-points, spin-polarised): from 1.9 min (4 steps) to 3.4 min (6 steps) on 16 vCPUs (AMD EPYC), summing to 17 min.", "r²SCAN+U single point with band energies, 3 runs (40 atoms, 84 k-points, bands at 57 k-points, spin-polarised): 1.8 to 3.0 min each on 16 vCPUs (AMD EPYC), summing to 6.6 min.", "Together these used 6.4 vCPU-hours."]}}